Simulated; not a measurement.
{"film": "phosphosilicate glass with one P to eight Si", "guest": "Ta", "method": "Plane-wave PAW DFT in our DFT code, at Γ, in fixed periodic cells with one added atom of the guest. Many starts were proposed by a learned potential, and r²SCAN found every structure here, with a cutoff of 330 eV, coarse grids and a held total spin. Energies are single points at those structures, with a free spin and the program's search for lower electronic states, in r²SCAN, r²SCAN+rVV10 and PBEsol at 570 eV, and in HSE06 and DD-PBE0 at 510 eV. (The cutoffs are smooth, and the program's warnings quote their upper ends, 10% higher.) Another method may prefer another site, spin or path than r²SCAN's. DD-PBE0 is PBE0 with 1/ε∞ of exact exchange, here 0.46. A full shell with a wide gap was tested for a magnetic state only in r²SCAN. There is no spin–orbit coupling, and no thermal or zero-point term. A cell's highest filled and lowest empty Kohn–Sham levels are given where they lie at the guest, shifted for its images, which can put them outside the gap.", "cells": "The film is modelled by 5 periodic cells, with no surface, which were chosen from 12 for a low energy and a wide gap. Each was built from chosen groups, with no dangling bond, by Wooten, Winer and Weaire's bond switching on our own rough springs, at a chosen 2.2 g/cm³, so its chemistry is assumed, and a deposited film has more defects. The learned potential PET-MAD-S 1.6 then relaxed each, with or without a brief anneal, and kept whichever of 50 or more local disturbances lowered it, and r²SCAN+rVV10 relaxed it to zero stress. This record uses 3 of them.", "check_against_measurements": "We found no measured energy of solution or charge level to check these against. Ten ions' bonds in silica, two silicate glasses and As₂Se₃ were a mean of 3.7% from those in X-ray absorption, and mostly too long, which missed our mark of 3%. The measured ions have compensating charges nearby, which these lack, and six are in a glass of another composition.", "known_errors": "Cells scatter by a median 0.14 eV, and in 10 trials another seed's first search moved the stablest energy by a mean of 0.15 eV (each about 6% of a typical one), and at worst by 0.65 eV. In cells four times as large, 9 energies at charge +1 moved by a mean of 0.02 eV (about 1%), 16 at +2 by 0.10 eV (2%), and 10 at higher charges by 0.25 eV (5%), and at worst by 0.53 eV. About a tenth of charged sites have a potential that is centred away from the guest, and can be further off. VASP's r²SCAN, at the same structures, differed from 21 energies of solution by a mean of 0.04 eV (1.5%). A search twice as hard found a site over 0.1 eV lower for 16 of 81 charges, and ended that much higher for 3. Real films have rarer and deeper sites, and other defects, than a few small cells do, and their density may differ.", "film_alone": {"atoms_in_a_cell": {"Si": 32, "P": 4, "O": 74}, "density_g_per_cm3": 2.31, "r²SCAN_permittivity_at_Γ_as_a_median_of_three_cells": {"static": 4.0, "optical": 2.19}, "gap_at_Γ_eV": {"r²SCAN": 6.0, "r²SCAN+rVV10": 5.88, "PBEsol": 5.3, "HSE06": 7.1, "DD-PBE0": 10.04}}, "definitions": "An energy of solution is that of moving one atom from its own crystal (bcc Ta, relaxed in each semilocal method on a dense mesh), or from the vacuum, to the lowest site found in a cell. Any electrons go to or from the middle of that method's gap. A real contact sets another Fermi level, and each eV higher adds the charge × 1 eV, so a negative energy needn't mean that the metal dissolves. A charge is the whole cell's, and needn't be the guest's oxidation state. Its images are corrected by Kumagai and Oba's scheme. Charges from 0 to +3 were tried. A learned potential relaxed over 100 starts in a cell, in its voids and its bonds, and at each charge r²SCAN relaxed the lowest few and some others. In cell 1 r²SCAN also started from low sites found there for Y. The guest replaces no atom, so a slow reaction with the film could end lower. A charge has values only if r²SCAN leaves no loose electron, hole or spin in the film in at least half of the cells, though the film's own bonds may take up or give a pair of electrons. A level under 0 or over the gap lies in a band. Two of the film's atoms count as bonded up to 0.33 Å over their covalent radii's sum, unless both are Si, Ge, B or P and they share two or more N, O or C neighbours. A bond is listed as broken or made only if their distance also changes by over 0.5 Å, and a metal's contacts with metals, Si or Ge aren't listed.", "stablest_charge_at_mid-gap": {"r²SCAN": "0", "r²SCAN+rVV10": "0", "PBEsol": "0", "HSE06": "0", "DD-PBE0": "+1"}, "its_mean_energy_of_solution_eV": {"from_its_crystal": {"r²SCAN": 0.11, "r²SCAN+rVV10": 0.04, "PBEsol": 0.59}, "from_the_free_atom": {"r²SCAN": -7.81, "r²SCAN+rVV10": -8.26, "PBEsol": -8.35, "HSE06": -7.02, "DD-PBE0": -6.59}}, "references'_moments_μB": {"the_free_atom": 3.0}, "mean_charge_levels_over_the_valence_edge_eV": {"r²SCAN": {"+3/+2": 0.7, "+2/+1": 1.83, "+1/0": 2.4}, "r²SCAN+rVV10": {"+3/+2": 0.68, "+2/+1": 1.81, "+1/0": 2.4}, "PBEsol": {"+3/+2": 0.59, "+2/+1": 1.7, "+1/0": 2.14}, "HSE06": {"+3/+2": 1.55, "+2/+1": 2.86, "+1/0": 3.26}, "DD-PBE0": {"+3/+2": 3.16, "+2/+1": 4.77, "+1/0": 5.04}}, "methods_agree_on": {"the_stablest_charge": false, "the_sign_from_its_crystal": true, "the_sign_from_the_free_atom": true}, "by_charge": {"0": {"mean_from_its_crystal_eV": {"r²SCAN": 0.11, "r²SCAN+rVV10": 0.04, "PBEsol": 0.59}, "mean_from_the_free_atom_eV": {"r²SCAN": -7.81, "r²SCAN+rVV10": -8.26, "PBEsol": -8.35, "HSE06": -7.02, "DD-PBE0": -6.57}, "r²SCAN_lowest_sites": {"cell 1": {"from_its_crystal_eV": 0.06, "film's_bonds_changed": {"broken": {"P–O": 4}, "made": {"P–O": 1}}, "neighbours_Å": "O 1.86, O 1.89, O 1.93, O 1.95, O 1.97", "guest's_Bader_charge_e": 3.0, "cell's_moment_μB": 1.0, "guest's_Hirshfeld_moment_μB": 0.08, "highest_filled_level": {"over_the_film's_valence_edge_eV": 3.01, "share_on_the_guest": 0.06}, "lowest_empty_level": {"over_the_film's_valence_edge_eV": 4.65, "share_on_the_guest": 0.6}, "atoms_within_3.6_Å_of_the_guest_xyz": "O 1.16 0.32 1.42; O -0.68 -1.69 0.50; O 0.90 -0.97 -1.41; O -1.74 0.82 0.33; O 0.53 1.35 -1.33; P 1.29 0.31 -2.38; O -2.22 0.24 -1.97; P -2.96 0.59 -0.61; P 2.17 0.21 2.62; Si -1.21 -3.21 0.43; O 3.35 1.22 -0.37"}, "cell 2": {"from_its_crystal_eV": 0.14, "film's_bonds_changed": {"broken": {"P–O": 3}}, "neighbours_Å": "O 1.88, O 1.90, O 1.91, O 1.95", "guest's_Bader_charge_e": 2.66, "cell's_moment_μB": 1.0, "guest's_Hirshfeld_moment_μB": 0.05, "highest_filled_level": {"over_the_film's_valence_edge_eV": 2.38, "share_on_the_guest": 0.05}, "lowest_empty_level": {"over_the_film's_valence_edge_eV": 4.12, "share_on_the_guest": 0.13}, "atoms_within_3.6_Å_of_the_guest_xyz": "O -1.67 -0.46 0.72; O 0.24 -1.44 -1.22; O 1.69 -0.21 0.85; O -0.16 1.93 0.26; P -0.21 1.94 -1.40; Si -2.37 -1.78 1.34; Si 2.40 0.35 2.18; Si 1.19 -1.81 -2.46; O -1.18 -2.78 1.85"}, "cell 3": {"from_its_crystal_eV": 0.14, "film's_bonds_changed": {"broken": {"P–O": 3}, "made": {"Si–O": 1}}, "neighbours_Å": "O 1.89, O 1.90, O 1.93, O 1.96, O 2.51", "guest's_Bader_charge_e": 2.73, "cell's_moment_μB": 1.0, "guest's_Hirshfeld_moment_μB": 0.03, "highest_filled_level": {"over_the_film's_valence_edge_eV": 2.85, "share_on_the_guest": 0.03}, "lowest_empty_level": {"over_the_film's_valence_edge_eV": 4.54, "share_on_the_guest": 0.15}, "atoms_within_3.6_Å_of_the_guest_xyz": "O 1.30 -1.32 0.36; O -1.54 -1.09 -0.23; O 1.12 1.15 -1.07; O 0.07 0.31 1.94; P -0.78 1.69 1.53; O -0.30 -1.04 -2.26; Si -1.37 -2.19 -1.45; Si 2.04 2.46 -0.93; Si 2.28 -2.33 1.13"}}}, "+1": {"mean_from_its_crystal_eV": {"r²SCAN": 0.71, "r²SCAN+rVV10": 0.59, "PBEsol": 1.1}, "mean_from_the_free_atom_eV": {"r²SCAN": -7.2, "r²SCAN+rVV10": -7.72, "PBEsol": -7.83, "HSE06": -6.73, "DD-PBE0": -6.59}, "r²SCAN_lowest_sites": {"cell 1": {"from_its_crystal_eV": 0.21, "charge_correction_in_that_eV": 0.52, "film's_bonds_changed": {"broken": {"P–O": 4}, "made": {"P–O": 1}}, "neighbours_Å": "O 1.83, O 1.84, O 1.92, O 2.02, O 2.10, O 2.57", "guest's_Bader_charge_e": 3.04, "cell's_moment_μB": 0, "lowest_empty_level": {"over_the_film's_valence_edge_eV": 2.79, "share_on_the_guest": 0.21}, "atoms_within_3.6_Å_of_the_guest_xyz": "O 1.19 0.20 1.38; O -0.43 -1.78 0.23; O -1.66 0.67 0.68; O 0.97 -0.46 -1.71; O 0.44 1.74 -1.09; O -1.95 0.27 -1.66; P 1.26 1.01 -2.19; P -2.85 0.62 -0.36; P 2.24 0.16 2.59; Si -1.12 -3.25 0.45"}, "cell 2": {"from_its_crystal_eV": 1.51, "charge_correction_in_that_eV": 0.46, "film's_bonds_changed": {"broken": {"P–O": 3}}, "neighbours_Å": "O 1.83, O 1.84, O 1.85, O 1.85", "guest's_Bader_charge_e": 2.94, "cell's_moment_μB": 2.0, "guest's_Hirshfeld_moment_μB": 0.12, "highest_filled_level": {"over_the_film's_valence_edge_eV": 0.84, "share_on_the_guest": 0.05}, "lowest_empty_level": {"over_the_film's_valence_edge_eV": 2.99, "share_on_the_guest": 0.25}, "atoms_within_3.6_Å_of_the_guest_xyz": "O 0.09 -1.37 -1.21; O -0.03 1.62 -0.88; O -1.61 -0.15 0.89; O 1.55 -0.13 1.01; Si 1.06 -1.61 -2.52; Si -2.47 -1.45 1.43; Si 2.21 0.63 2.29; P -0.78 3.03 -1.28; O -1.32 -2.49 1.93; O 2.54 -1.09 -2.09; O 1.72 2.17 2.21"}, "cell 3": {"from_its_crystal_eV": 0.42, "charge_correction_in_that_eV": 0.4, "film's_bonds_changed": {"broken": {"Si–O": 1, "P–O": 3}, "made": {"Si–O": 1}}, "neighbours_Å": "O 1.83, O 1.89, O 1.92, O 1.95, O 1.96", "guest's_Bader_charge_e": 3.05, "cell's_moment_μB": 2.0, "guest's_Hirshfeld_moment_μB": 0.12, "highest_filled_level": {"over_the_film's_valence_edge_eV": 1.7, "share_on_the_guest": 0.05}, "lowest_empty_level": {"over_the_film's_valence_edge_eV": 3.65, "share_on_the_guest": 0.23}, "atoms_within_3.6_Å_of_the_guest_xyz": "O 1.14 -1.07 0.96; O -0.66 1.19 1.30; O 1.23 1.34 -0.62; O -0.20 -0.65 -1.83; O -1.63 -1.05 0.27; Si -1.83 -2.38 -0.57; O -0.51 -3.30 -0.66; Si 2.10 2.69 -0.45; Si 0.13 -0.49 -3.40; Si 2.19 -2.12 1.63; P -1.15 2.20 2.44"}}}, "+2": {"mean_from_its_crystal_eV": {"r²SCAN": 1.88, "r²SCAN+rVV10": 1.72, "PBEsol": 2.06}, "mean_from_the_free_atom_eV": {"r²SCAN": -6.03, "r²SCAN+rVV10": -6.58, "PBEsol": -6.88, "HSE06": -6.04, "DD-PBE0": -6.34}, "r²SCAN_lowest_sites": {"cell 1": {"from_its_crystal_eV": 2.5, "charge_correction_in_that_eV": 1.62, "film's_bonds_changed": {"broken": {"P–O": 1}}, "neighbours_Å": "O 1.94, O 1.99, O 2.11, O 2.12, O 2.20, O 2.21", "guest's_Bader_charge_e": 2.6, "cell's_moment_μB": 1.0, "guest's_Hirshfeld_moment_μB": 0.78, "highest_filled_level": {"over_the_film's_valence_edge_eV": 1.19, "share_on_the_guest": 0.65}, "lowest_empty_level": {"over_the_film's_valence_edge_eV": 2.48, "share_on_the_guest": 0.63}, "atoms_within_3.6_Å_of_the_guest_xyz": "O 0.50 -0.92 -1.62; O -0.22 -1.66 1.08; O -1.91 -0.23 -0.85; O 1.65 -0.26 1.30; O 1.57 1.48 -0.41; O -0.59 2.08 0.45; P 1.14 -1.59 1.84; Si 0.87 2.88 0.18; P 0.12 -2.31 -2.32; P -2.57 -1.14 -1.88; O -0.11 -3.26 -1.03; Si 3.01 1.28 -1.27; Si -2.20 2.66 0.73; O -2.74 1.52 1.71"}, "cell 2": {"from_its_crystal_eV": 1.38, "charge_correction_in_that_eV": 1.55, "film's_bonds_changed": {"broken": {"Si–O": 2, "P–O": 2}, "made": {"Si–O": 2}}, "neighbours_Å": "O 1.81, O 1.87, O 1.91, O 1.93, O 2.21, O 2.52", "guest's_Bader_charge_e": 2.99, "cell's_moment_μB": 1.0, "guest's_Hirshfeld_moment_μB": 0.1, "highest_filled_level": {"over_the_film's_valence_edge_eV": 1.3, "share_on_the_guest": 0.07}, "lowest_empty_level": {"over_the_film's_valence_edge_eV": 2.96, "share_on_the_guest": 0.27}, "atoms_within_3.6_Å_of_the_guest_xyz": "O 0.78 -0.80 1.43; O -1.60 -0.96 -0.11; O 1.01 -0.46 -1.55; O -0.88 1.58 0.66; O 1.59 1.53 0.06; O -1.31 1.23 -1.77; Si -1.16 2.44 -0.67; P 1.61 2.59 -1.01; Si 2.03 -0.63 2.47; Si 2.16 0.26 -2.46; P -2.99 -1.59 0.44; O 0.20 3.26 -1.14; O -0.95 -2.84 -1.75"}, "cell 3": {"from_its_crystal_eV": 1.77, "charge_correction_in_that_eV": 1.48, "film's_bonds_changed": {"broken": {"Si–O": 1, "P–O": 3}, "made": {"Si–O": 1}}, "neighbours_Å": "O 1.82, O 1.89, O 1.90, O 1.95, O 2.01", "guest's_Bader_charge_e": 3.08, "cell's_moment_μB": 1.0, "guest's_Hirshfeld_moment_μB": 0.04, "highest_filled_level": {"over_the_film's_valence_edge_eV": 0.2, "share_on_the_guest": 0.03}, "lowest_empty_level": {"over_the_film's_valence_edge_eV": 2.16, "share_on_the_guest": 0.09}, "atoms_within_3.6_Å_of_the_guest_xyz": "O 1.16 -1.04 0.94; O 1.10 1.45 -0.47; O -0.19 -0.62 -1.79; O -1.66 -0.95 0.33; O -0.74 1.20 1.43; Si -1.90 -2.31 -0.49; O -0.59 -3.23 -0.57; Si 0.10 -0.40 -3.38; Si 2.22 -2.09 1.63; Si 2.02 2.79 -0.40; P -1.52 1.83 2.58; O 2.52 -1.84 -1.64"}}}, "+3": {"mean_from_its_crystal_eV": {"r²SCAN": 4.19, "r²SCAN+rVV10": 3.98, "PBEsol": 4.12}, "mean_from_the_free_atom_eV": {"r²SCAN": -3.73, "r²SCAN+rVV10": -4.32, "PBEsol": -4.81, "HSE06": -4.04, "DD-PBE0": -4.48}, "r²SCAN_lowest_sites": {"cell 1": {"from_its_crystal_eV": 5.16, "charge_correction_in_that_eV": 3.59, "film's_bonds_changed": {"broken": {"P–O": 2}, "made": {"P–O": 1}}, "neighbours_Å": "O 1.80, O 1.83, O 1.96, O 2.24, O 2.29, O 2.30", "guest's_Bader_charge_e": 3.0, "cell's_moment_μB": 0, "lowest_empty_level": {"over_the_film's_valence_edge_eV": 0.23, "share_on_the_guest": 0.61}, "atoms_within_3.6_Å_of_the_guest_xyz": "O -0.16 -1.45 -1.05; O 0.81 1.14 -1.17; O 1.77 -0.58 0.60; O -1.29 1.39 1.19; O -2.09 0.45 -0.84; O -1.19 -1.02 1.69; Si -1.37 0.41 2.55; Si -2.24 1.95 -0.08; O 1.16 2.32 1.52; P 3.06 -0.83 -0.23; Si -0.41 -3.10 -1.01; P 2.15 1.23 -2.22; O 0.01 0.79 3.27; O -1.38 2.99 -0.86; O 3.15 0.26 -1.31; O -1.30 -3.29 0.34; O 1.63 0.10 -3.19"}, "cell 2": {"from_its_crystal_eV": 3.5, "charge_correction_in_that_eV": 3.5, "film's_bonds_changed": {"broken": {"Si–O": 2, "P–O": 2}, "made": {"Si–O": 2}}, "neighbours_Å": "O 1.80, O 1.89, O 1.90, O 1.99, O 2.11, O 2.49", "guest's_Bader_charge_e": 3.04, "cell's_moment_μB": 0, "lowest_empty_level": {"over_the_film's_valence_edge_eV": 0.55, "share_on_the_guest": 0.09}, "atoms_within_3.6_Å_of_the_guest_xyz": "O 0.73 -0.85 1.41; O 0.97 -0.51 -1.54; O -0.94 1.52 0.65; O -1.71 -1.03 -0.06; O 1.51 1.47 0.04; O -1.37 1.13 -1.74; Si -1.24 2.39 -0.68; P 1.54 2.54 -1.03; Si 1.98 -0.70 2.48; Si 2.11 0.20 -2.49; O 0.13 3.20 -1.15; P -2.84 -1.95 0.38; O -1.04 -2.90 -1.75; O 1.91 1.86 -2.36"}, "cell 3": {"from_its_crystal_eV": 3.9, "charge_correction_in_that_eV": 3.45, "film's_bonds_changed": {"broken": {"Si–O": 1, "P–O": 2}, "made": {"Si–O": 1}}, "neighbours_Å": "O 1.85, O 1.86, O 1.92, O 1.94, O 2.18", "guest's_Bader_charge_e": 3.04, "cell's_moment_μB": 0, "atoms_within_3.6_Å_of_the_guest_xyz": "O -1.29 1.10 -0.75; O 0.52 1.20 1.32; O 1.85 -0.38 -0.34; O -1.08 -1.23 1.03; O 0.35 -0.40 -2.11; Si 2.03 -0.69 -1.95; Si 1.18 2.66 0.96; O 1.38 2.67 -0.64; Si -2.51 2.17 -0.44; P -1.42 -2.26 2.14"}}}}, "doubts": ["Some of these results are doubtful; see the notes after them."], "notes_on_the_results": {"doubts": ["No lower charge than the stablest was tried.", "At charge +2, the cells' sites rank quite differently in DD-PBE0 than in r²SCAN, so the mean there is probably too high, and its levels unsure.", "At charge +3 in cell 3, in r²SCAN and PBEsol, a hole lies in the film, or in a new bond between its anions."]}, "run_times": ["the guest's starting places, by geometry alone, 3 runs: 8 to 11 s each on 4 vCPUs (AMD EPYC 9755).", "relaxations with a learned potential, and not DFT, 24 runs (111 atoms): 6 to 32 s each on one shared H100.", "relaxations at each charge, in r²SCAN at the searches' cutoff, in our DFT code, 3 runs (111 atoms): 205 to 216 s each on one H100.", "relaxations at each charge, in r²SCAN at the searches' cutoff, in our DFT code, 5 runs (111 atoms): 154 to 953 s each on 4 vCPUs (AMD EPYC 9755).", "relaxations of the film with the guest taken out, in r²SCAN at the searches' cutoff, in our DFT code, 4 runs (110 atoms): 319 to 1,357 s each on 4 vCPUs (AMD EPYC 9755).", "single points in r²SCAN, with the search for lower states, in our DFT code, 4 runs (110 atoms): 62 to 190 s each on 8 vCPUs (AMD EPYC 9755).", "single points in r²SCAN, then r²SCAN+rVV10, then PBEsol, with the search for lower states, in our DFT code, 15 runs (110 to 111 atoms): 50 to 544 s each on 8 vCPUs (AMD EPYC, AMD EPYC 9755).", "single points in HSE06, then DD-PBE0, with the search for lower states, in our DFT code, 3 runs (110 atoms): 14 to 17 s each on one H200.", "single points in HSE06, then DD-PBE0, with the search for lower states, in our DFT code, 12 runs (111 atoms): 25 to 45 s each on one H100.", "the free atom in r²SCAN, in our DFT code (1 atoms): 185 s on 8 vCPUs (Intel Xeon).", "the free atom in r²SCAN+rVV10, in our DFT code (1 atoms): 312 s on 8 vCPUs (Intel Xeon).", "the free atom in PBEsol, in our DFT code (1 atoms): 91 s on 8 vCPUs (AMD EPYC).", "the free atom in HSE06, in our DFT code (1 atoms): 146 s on 8 vCPUs (AMD EPYC).", "the free atom in DD-PBE0, in our DFT code (1 atoms): 1,210 s on 8 vCPUs (AMD EPYC 9755).", "the guest's own crystal, relaxed in r²SCAN, in our DFT code (1 atoms): 25 s on 8 vCPUs (Intel Xeon).", "the guest's own crystal, relaxed in r²SCAN+rVV10, in our DFT code (1 atoms): 25 s on 8 vCPUs (Intel Xeon).", "the guest's own crystal, relaxed in PBEsol, in our DFT code (1 atoms): 19 s on 8 vCPUs (AMD EPYC)."]}